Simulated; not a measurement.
{"formula": "Cs2CuCl4", "space_group": "Pnma", "property": "electric field gradients and quadrupole couplings", "method": {"name": "r²SCAN+U+rVV10 (U = 3 eV on Cu)", "program": "dft", "known_error": "In our tests on 74 crystals, none a known magnet or with a U, 83 quadrupole couplings lay typically 10% from the measured ones, but small ones can be far off, and in four salts with nearly degenerate d orbitals Fe's Mössbauer splittings were mostly 1.6 to 3 times too large."}, "notes": ["The gradients are for atoms at rest. Vzz is the tensor's principal value of largest size. A coupling is the size of eQVzz/h, for the isotope's tabulated quadrupole moment Q (Stone, IAEA, INDC(NDS)-0833, 2021). A site's number counts its element's sites in the structure's order.", "The gradients are those of the magnetic state, whose order, uneven filling of the orbitals or slight distortion can give a site a gradient or an asymmetry that the structure's symmetry forbids. Where it makes a site's atoms differ, the largest is given. An NQR line leaves out the hyperfine field of that order, which would split it.", "The remaining notes are on the crystal's structure and ground state.", "A real form can lie above another if it is made at high pressure or temperature. DFT can also misrank two forms, as r²SCAN puts rutile above anatase, and hcp Co above bcc.", "In our tests on five chlorides and bromides, the gap in r²SCAN with a U was up to 1.5 eV too narrow.", "r²SCAN+U+rVV10 can choose the wrong magnetic order, or give one to a crystal that really has none."], "caution": "The crystal's structure or ground state is in some doubt; see the notes after the results.", "structure": {"cell": {"a": 9.674, "b": 7.489, "c": 12.217}, "sites": [["Cs", "4c", 0.0078, 0.25, 0.17], ["Cs", "4c", 0.1319, 0.25, 0.6055], ["Cu", "4c", 0.2309, 0.25, 0.9189], ["Cl", "4c", 0.0029, 0.25, 0.8789], ["Cl", "4c", 0.3481, 0.25, 0.0776], ["Cl", "8d", 0.2053, 0.0165, 0.3563]], "relaxed_in": "r²SCAN+U+rVV10 (U = 3 eV on Cu)", "starting_structure": "a measured one from the Crystallography Open Database"}, "values": {"sites": {"Cs1": {"Vzz_1e21_V_per_m2": -5.1, "asymmetry": 0.2, "isotope": "133Cs", "quadrupole_coupling_size_MHz": 0.423, "highest_NQR_line_MHz": 0.09}, "Cs2": {"Vzz_1e21_V_per_m2": -2.95, "asymmetry": 0.07, "isotope": "133Cs", "quadrupole_coupling_size_MHz": 0.244, "highest_NQR_line_MHz": 0.052}, "Cu": {"Vzz_1e21_V_per_m2": -17.0, "asymmetry": 0.1, "Vzz_axis": "at 64° to its shortest bond (to Cl)", "isotope": "63Cu", "quadrupole_coupling_size_MHz": 90.6, "highest_NQR_line_MHz": 45.4}, "Cl1": {"Vzz_1e21_V_per_m2": 11.4, "asymmetry": 0.21, "isotope": "35Cl", "quadrupole_coupling_size_MHz": 22.6, "highest_NQR_line_MHz": 11.4}, "Cl2": {"Vzz_1e21_V_per_m2": 12.0, "asymmetry": 0.18, "isotope": "35Cl", "quadrupole_coupling_size_MHz": 23.6, "highest_NQR_line_MHz": 11.9}, "Cl3": {"Vzz_1e21_V_per_m2": 11.5, "asymmetry": 0.24, "isotope": "35Cl", "quadrupole_coupling_size_MHz": 22.7, "highest_NQR_line_MHz": 11.4}}}, "ground_state": {"method": "r²SCAN+U+rVV10", "program": "dft", "energy_above_hull_meV_per_atom": 11, "magnetic_order": "ferrimagnetic", "kind_of_order_is_decided_in_this_method": false}, "notes_on_the_results": {"notes": ["Among the atoms of Cu, Vzz lies along 2 different directions.", "By Löwdin's projections, Cu's d orbitals hold 9.39 electrons, and dxy + dx²−y² − (dxz + dyz)/2 − dz² is −0.56, with z along the axis of Vzz. These counts move charge from anions to cations, so they compare only between sites with like neighbours, and to about 0.03 electron. A positive imbalance makes Vzz more positive, but uneven p orbitals, which aren't counted, often outweigh it.", "The remaining notes are on the crystal's structure and ground state.", "The crystal lies 11 meV per atom above another structure of this formula, one built by analogy in space group Cmce.", "The magnetic order is undecided, since the lowest states are too close to rank with confidence.", "The gap depends on the order: in r²SCAN+U+rVV10 and on the same k-points, another state, with opposed spins and no net moment, has a gap that is 0.13 eV wider.", "The electrons with a U may settle in several states, and this is the lowest that a search found in this cell."]}, "run_times": {"this_property": ["r²SCAN+U+rVV10 single point with electric field gradients (28 atoms, 48 k-points, spin-polarised): 2.1 min on 16 vCPUs (AMD EPYC).", "r²SCAN+U+rVV10 single point (28 atoms, 48 k-points, spin-polarised): 2.5 min on 16 vCPUs (AMD EPYC).", "Together these used 73 vCPU-minutes."]}}